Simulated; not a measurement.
{"formula": "CaIr2Ga2", "space_group": "I4/mmm", "property": "Mössbauer parameters", "of": {"nucleus": "193Ir"}, "method": {"name": "r²SCAN", "program": "dft", "known_error": "These runs use's own PAW data, which differ from the ground state's."}, "notes": ["Spin–orbit coupling is left out, which can move the gradients at and beside Ir. In our tests it moved some heavy elements' by next to nothing, and Bi's in Bi₂Se₃ by over half."], "structure": {"cell": {"a": 4.182, "c": 10.538}, "sites": [["Ca", "2a", 0, 0, 0], ["Ir", "4e", 0, 0, 0.3836], ["Ga", "4d", 0, 0.5, 0.25]], "relaxed_in": "r²SCAN", "starting_structure": "a calculated one from the Open Quantum Materials Database"}, "values": {"sites": {"Ir": {"isomer_shift_mm_per_s": 1.45, "quadrupole_splitting_mm_per_s": 0.3, "Vzz_1e21_V_per_m2": 1.94, "asymmetry": 0, "Vzz_axis": "along c (towards a neighbouring Ir)"}}}, "ground_state": {"method": "r²SCAN", "program": "dft", "energy_above_hull_meV_per_atom": 49, "magnetic_order": "none"}, "notes_on_the_results": {"notes": ["The parameters are for atoms at rest. Velocities are for the γ ray of 73 keV. The splitting has the sign of eQVzz, for the ground level's tabulated quadrupole moment Q of +751 mb (Stone, IAEA, INDC(NDS)-0833, 2021).", "At Ir, a coarser mesh of k-points changes the quadrupole splitting by 0.02 mm/s.", "By Löwdin's projections in the DFT code, Ir's d orbitals hold 8.15 electrons, and dxy + dx²−y² − (dxz + dyz)/2 − dz² is +0.17, with z along the axis of Vzz. These counts move charge from anions to cations, so they compare only between sites with like neighbours, and to about 0.03 electron. A positive imbalance makes Vzz more positive, but uneven p orbitals, which aren't counted, often outweigh it.", "The isomer shift is against Ir metal, from the density at the nucleus by a straight line that is fitted to the measured shifts of 7 sites. So few sites make the known error itself unsure, and five of them are complex ions, which we calculated in salts of our own choice.", "The remaining notes are on the crystal's structure and ground state.", "The crystal lies 49 meV per atom above another structure of this formula, one from OQMD in space group P4/nmm."]}, "run_times": {"this_property": ["r²SCAN single point with electric field gradients (5 atoms, 4,608 k-points): 23 s on 4 vCPUs (Intel Xeon).", "r²SCAN single point with electric field gradients on a coarser k-mesh as a check (5 atoms, 2,025 k-points): 34 s on 4 vCPUs (Intel Xeon).", "r²SCAN single point (5 atoms, 972 k-points): 10 s on 4 vCPUs (Intel Xeon).", "Together these used 4.5 vCPU-minutes."]}}